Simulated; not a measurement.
{"step": "Ti(N(CH3)2)2Cl2* + AlCl2* → Ti(N(CH3)2)2Cl* + AlCl3*", "face": "Al₃Ti(110)", "about": "Part of a network of reactions for the thermal atomic layer deposition of Al3Ti on itself. The slab was cut from the crystal at rev-vdW-DF2's lattice (a = 3.833, c = 8.610 Å), and is 8.1 Å thick, with its lowest 57% of atoms held and Al outermost. In rev-vdW-DF2 it had the lowest surface energy of 23 endings of 9 low-index faces that aren't polar, each in its smallest cell, at chemical potentials midway between those of the film's equilibria with its two neighbouring solids. In rev-vdW-DF2's tests of this slab with Cl, CO and an adatom, a finer k-mesh than the energies' moved an energy of adsorption by up to 0.03 eV (1.9%), a wider cell (where the site was the same) by 0.007 eV (0.5%), and more held layers by 0.07 eV (4.5%), where the percentages are of those energies' mean size.", "method": "Plane-wave PAW DFT in our DFT code. rev-vdW-DF2 made the structures and vibrations, from starts that learned potentials proposed, and r²SCAN+rVV10, optB88-vdW and RPBE are single points on those structures. optB88-vdW is close kin to rev-vdW-DF2, so their agreement shows little, and RPBE has no dispersion, so it binds large fragments too weakly. A star marks what is adsorbed. Each fragment is alone in its cell on a clean face, where a film that grows is crowded and rough. Energies are electronic, with no zero-point energy unless they say so. The slab is Al88Ti24, with its lowest 64 atoms held, in a cell of 1.87 nm² by 25 Å, with a dipole correction. Its k-mesh is 2×2 shifted for structures and 2×2 shifted for energies, which are extrapolated from a Gaussian smearing of 0.2 eV. Each energy had a search for lower electronic states. rev-vdW-DF2's also tested for a magnet, and the other methods have spin only where it found one. Wavenumbers are with the slab held still, so by the reduced mass the stretch of a bond to one of its atoms is too low, by up to about half where that atom is much the lighter. Reactants and products are each at their lowest found, and apart, from runs that aren't among those timed here. For a metal complex that any cycle doses, a whole silane, H2, O2, O3 and N2O, that is only among the forms in which it lands from the gas. Atoms count as bonded within 1.22 times the sum of their covalent radii plus 0.1 Å, and hollows of different stacking aren't told apart.", "search": "The learned potential PET-MAD began 18 scans and 40 guesses with the bonds half made, and refined the lowest, which it also tried at 24 other places. Another learned potential climbed from 32 copies of the lowest tops. DFT tried 2 of the lowest paths, and a lower one may exist. Moves between sites and conformers are taken to be faster than the step. One calculator jumped between all these structures, which is the likely cause of any warning on its trajectory's energy.", "known_errors": ["Against 15 barriers of small molecules on Ru, Rh, Ir and NiAl, derived from measurements (three are those of functionals that match molecular beams, one of them RPBE), the mean absolute error was 0.41 eV (46% of the mean size) in rev-vdW-DF2, 0.50 (55%) in r²SCAN+rVV10, 0.35 (39%) in optB88-vdW and 0.16 (18%) in RPBE. On average rev-vdW-DF2 put the 7 from the gas 0.56 eV (77%) too low, the 5 splittings on the surface 0.29 eV (31%) too low and the 3 recombinations 0.28 eV (22%) too high. In rev-vdW-DF2, 29 differences between them of over 0.2 eV (0.87 on average) were 58% off, and 86% had the right sign. So rev-vdW-DF2 missed our pass mark (0.2 eV and 25%, with differences under 50% off and 85% right in sign). RPBE met it. Trends between faces are barely tested. No measured case had a halogen, a precursor or a large ligand, or was on Mo or a silicide.", "In all 26 whole reactions that were checked against tabulated enthalpies (of metal halides, carbonyls and RuO₄), all four methods put the way from the gaseous precursor to the film too far uphill, by a mean 1.6 to 1.9 eV a molecule (47% to 57% of the mean size). Their spread doesn't show this error, and how it's shared among the steps is unknown.", "A random 162 steps were searched again on PET-MAD alone, about three times as hard and from another seed. In rev-vdW-DF2 its top was over 0.1 eV lower (about 14% of a typical barrier) in 24, and that much higher in 11. Only 10 of the lower ones were converged saddles that lead to the products, and those were at most 0.5 eV lower.", "As a test of the program alone, VASP made r²SCAN+rVV10 single points on the same structures for 1099 steps of smaller fragments without spin. Its barriers differed from our DFT code's by a mean 0.004 eV (0.6% of their mean size), and by at most 0.03."], "outcome": "The top is a saddle that was converged on DFT's forces, with a negative curvature along its mode. DFT relaxations from its two sides gave the structures before and after it. Those could stop at 0.05 eV/Å, so either may be a shelf and no true minimum.", "top_above_the_reactants_eV": {"rev-vdW-DF2": 0.46, "r²SCAN+rVV10": 0.41, "optB88-vdW": 0.44, "RPBE": 0.52, "range": "0.11 eV, 24% of their mean size (0.05 eV without RPBE)"}, "reaction_energy_eV": {"rev-vdW-DF2": -0.05, "r²SCAN+rVV10": -0.08, "optB88-vdW": -0.07, "RPBE": -0.29, "range": "0.24 eV, 196% of their mean size (0.03 eV without RPBE)", "signs": "agree"}, "rates": {"about": "By transition-state theory, at kT/h over the highest in free energy of the top and the two sides, with no tunnelling, diffusion or count of equivalent paths. Where two fragments meet, a constant is per site, and is to be multiplied by both coverages. The adsorbate's atoms vibrate harmonically on a rigid slab, with imaginary modes and those under 50 cm⁻¹ raised to that, which understates the entropy of what is loosely bound.", "°C": [200, 300, 400], "forward": {"rev-vdW-DF2_zero_point_change_to_the_top_eV": -0.02, "rev-vdW-DF2_prefactor_over_the_top_at_300_°C_per_s": "2.4e+12", "log10_rate_constant_per_s": {"rev-vdW-DF2": [7.6, 8.5, 9.1], "r²SCAN+rVV10": [8.1, 8.9, 9.4], "optB88-vdW": [7.9, 8.7, 9.3], "RPBE": [7.1, 8.0, 8.7], "range": [1.0, 0.9, 0.7], "range_without_RPBE": [0.5, 0.4, 0.3]}}, "backward": {"rev-vdW-DF2_zero_point_change_to_the_top_eV": 0.03, "rev-vdW-DF2_prefactor_over_the_top_at_300_°C_per_s": "2.6e+11", "log10_rate_constant_per_s": {"rev-vdW-DF2": [5.8, 6.7, 7.4], "r²SCAN+rVV10": [5.9, 6.9, 7.5], "optB88-vdW": [5.7, 6.7, 7.4], "RPBE": [2.6, 4.1, 5.2], "range": [3.3, 2.8, 2.3], "range_without_RPBE": [0.2, 0.2, 0.1]}}}, "in_rev-vdW-DF2": {"apart": {"Ti(N(CH3)2)2Cl2*": "Ti to 4 Al and 1 Ti; N to 1 Al (×2); Cl to 1 Al (×2)", "AlCl2*": "Al to 4 Al and 1 Ti; Cl to 1 Al", "AlCl3*": "Al to 4 Al and 1 Ti; Cl to 1 Al (×2)", "Ti(N(CH3)2)2Cl*": "Ti to 4 Al and 1 Ti; N to 1 Al (×2)"}, "along_the_path": {"before": {"eV_against_the_top_on_the_structures_mesh": -0.5, "parting_Ti1–Cl21_Å": 2.38, "forming_Cl21–Al22_Å": 3.41, "bonded": "Ti to 4 Al and 1 Ti; N to 1 Al (×2); Cl to 1 Al (×3); Al to 4 Al and 1 Ti"}, "top": {"eV_against_the_top_on_the_structures_mesh": 0.0, "parting_Ti1–Cl21_Å": 3.46, "forming_Cl21–Al22_Å": 2.37, "bonded": "Ti to 4 Al and 1 Ti; N to 1 Al (×2); Cl to 1 Al (×3); Al to 4 Al and 1 Ti"}, "after": {"eV_against_the_top_on_the_structures_mesh": -0.4, "parting_Ti1–Cl21_Å": 4.85, "forming_Cl21–Al22_Å": 2.21, "bonded": "Ti to 4 Al and 1 Ti; N to 1 Al (×2); Cl to 1 Al (×3); Al to 3 Al and 1 Ti"}}, "at_the_top": {"bonds_to_the_slab_Å": {"Ti1–Ti(s)": [2.74], "Ti1–Al(s)": [2.88, 2.88, 2.89, 3.08], "N6–Al(s)": [1.99], "N15–Al(s)": [2.0], "Cl20–Al(s)": [2.42], "Cl21–Al(s)": [2.66], "Al22–Ti(s)": [2.71], "Al22–Al(s)": [2.89, 2.96, 2.96, 2.99], "Cl23–Al(s)": [2.41]}, "own_bonds_Å": {"Ti1–N6": 2.21, "C2–N6": 1.49, "N6–C7": 1.48, "Ti1–N15": 2.17, "C11–N15": 1.49, "N15–C16": 1.48, "Ti1–Cl20": 2.4, "Cl21–Al22": 2.37, "Al22–Cl23": 2.37, "Al22–Cl24": 2.19}, "bader_charge_e": -2.23, "bader_charges_e": {"Ti1": 1.23, "C2": 0.29, "N6": -1.36, "C7": 0.29, "C11": 0.3, "N15": -1.35, "C16": 0.28, "Cl20": -0.74, "Cl21": -0.83, "Al22": 1.3, "Cl23": -0.87, "Cl24": -0.82}, "work_function_eV": {"clean": 4.31, "with_it": 4.26}, "d_band_centre_of_the_bonded_atoms_when_clean_eV": 1.23, "moment_of_the_cell_μB": 0.25, "largest_move_of_a_slab_atom_Å": 0.19, "wavenumbers_cm-1": "60i 50 61 72 77 91 101 107 118 122 138 141 157 160 169 177 187 191 209 219 226 230 258 261 285 286 297 299 303 318 334 396 412 422 503 522 880 884 1005 1011 1064 1066 1082 1082 1119 1119 1189 1196 1383 1385 1412 1413 1415 1420 1435 1436 1437 1442 1451 1452 2865 2867 2900 2902 2929 2935 2948 2956 3023 3025 3030 3071", "structure_Å": "Ti1 0.00 0.00 1.51; C2 -2.43 -1.67 2.92; H3 -1.98 -1.60 3.93; H4 -3.53 -1.73 3.04; H5 -2.09 -2.60 2.46; N6 -2.08 -0.49 2.10; C7 -2.88 0.63 2.64; H8 -2.57 0.87 3.67; H9 -2.79 1.54 2.03; H10 -3.95 0.34 2.68; C11 2.58 1.33 2.94; H12 2.32 2.31 2.53; H13 3.69 1.26 3.01; H14 2.17 1.26 3.97; N15 2.08 0.23 2.08; C16 2.67 -1.02 2.60; H17 3.77 -0.93 2.67; H18 2.44 -1.87 1.94; H19 2.30 -1.25 3.61; Cl20 -0.29 2.23 2.35; Cl21 0.31 -3.30 2.53; Al22 -0.38 -5.28 1.44; Cl23 -2.52 -5.47 2.43; Cl24 0.64 -6.75 2.71; Ti(s) 0.05 -0.11 -1.23; Al(s) 2.47 0.64 0.16; Al(s) -2.39 -0.90 0.17; Al(s) 0.30 2.45 0.02; Al(s) -0.20 -2.67 0.00; Ti(s) -0.47 -5.17 -1.26; Al(s) 1.97 -4.37 -0.10; Al(s) -2.93 -5.98 0.11; Al(s) -0.77 -7.72 -0.06"}}, "notes": ["Whatever has over nine atoms other than H is in a wider cell than the rest. Each energy is taken against its own cell's clean slab."], "run_times": ["a search for a fragment's poses with the learned potential PET-MAD (133 atoms): 1,255 s on 16 vCPUs (AMD EPYC).", "a search for a step's saddles with the learned potential PET-MAD (136 atoms): 1,769 s on 16 vCPUs (AMD EPYC).", "rev-vdW-DF2 search for a saddle and its ends in our DFT code, with the learned potential PET-MAD choosing the steps (136 atoms): 1,718 s on 16 vCPUs (AMD EPYC).", "rev-vdW-DF2 relaxation of a slab in our DFT code (112 atoms): 39 s on 16 vCPUs (AMD EPYC).", "rev-vdW-DF2 single point on a slab in our DFT code, with a search for lower electronic states, 3 runs (112 to 136 atoms): 31 to 257 s each on 16 vCPUs (AMD EPYC).", "r²SCAN+rVV10 single point on a slab in our DFT code, with a search for lower electronic states, 2 runs (112 to 136 atoms): 267 to 1,605 s each on 16 vCPUs (Intel Xeon).", "optB88-vdW single point on a slab in our DFT code, with a search for lower electronic states, 2 runs (112 to 136 atoms): 34 to 174 s each on 16 vCPUs (AMD EPYC).", "RPBE single point on a slab in our DFT code, with a search for lower electronic states, 2 runs (112 to 136 atoms): 22 to 194 s each on 16 vCPUs (AMD EPYC).", "searches for saddles and their ends with a learned potential, and not DFT (136 atoms): 12 s on one shared H100.", "rev-vdW-DF2 force constants of an adsorbate by finite differences in our DFT code, 4 runs (136 atoms): 1,167 to 2,410 s each on 16 vCPUs (AMD EPYC)."]}